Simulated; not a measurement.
{"formula": "MoO3", "space_group": "Pnma", "property": "point defect", "of": {"defect": "Ta on Mo's site"}, "method": {"name": "HSE06 supercell at one k-point, with the atoms relaxed from where r²SCAN+rVV10 left them after a search in PBEsol, and corrected for its size, with r²SCAN+rVV10's changes of energy in a larger supercell of 256 atoms", "program": "VASP 6.6.1, with our DFT code for the band gap and the permittivities, and pydefect 0.10.1 for the correction", "known_error": "Only two deep acceptors' levels were checked, which were 0.06 and 0.13 eV deeper than measured; those tests had no larger supercell and no relaxation in the hybrid."}, "notes": ["Charges from +3 to −1 were calculated, in a supercell of 128 atoms whose images lie 10.7 Å apart. There, at one mean-value k-point, away from Γ, VASP relaxed 23 defect structures with PBEsol, and then, with r²SCAN+rVV10, the best at each charge that the defect held. A relaxation stops, often at its first step in the second functional, once it is predicted to gain under 4 meV more in the first or 8 meV in the second, and that gain is counted. One that runs out of steps may have up to 50 meV left. The size correction (after Kumagai and Oba) uses a static permittivity of 7 to 29 by axis.", "Where Ta has a partly filled d or f shell, its levels are less sure, since its starting structures and spins are r²SCAN's, and a hybrid too can misplace such a shell.", "This Ta has no valence electron left to give once the defect's charge is −1, so at +1 the further holes are on the host's atoms, some of which may have formed a new bond. Only the nearest neighbours are listed, so longer bonds may be left out.", "The remaining notes are on the crystal's structure and ground state.", "A real form can lie above another if it is made at high pressure or temperature. DFT can also misrank two forms, as r²SCAN puts rutile above anatase, and hcp Co above bcc.", "The gap in r²SCAN+rVV10 is typically 20 to 30% too narrow, by our tests."], "caution": "Some of these results are doubtful; see the notes after them.", "structure": {"cell": {"a": 13.767, "b": 3.677, "c": 3.906}, "sites": [["Mo", "4c", 0.105, 0.25, 0.0779], ["O", "4c", 0.0889, 0.25, 0.5206], ["O", "4c", 0.2256, 0.25, 0.0345], ["O", "4c", 0.4338, 0.25, 0.4999]], "relaxed_in": "r²SCAN+rVV10", "starting_structure": "a measured one from the Crystallography Open Database"}, "values": {"host_band_gap_eV": 3.54, "stable_charges": [2, 1, 0, -1], "further_charges_may_be_stable": true, "transition_levels": [{"charges": "+2/+1", "above_valence_band_eV": 1.35, "below_conduction_band_eV": 2.2}, {"charges": "+1/0", "above_valence_band_eV": 1.47, "below_conduction_band_eV": 2.07}, {"charges": "0/-1", "above_valence_band_eV": 1.6, "below_conduction_band_eV": 1.95}], "capture_of_a_carrier": {"charge_before": 0, "captures": "electron", "zero_phonon_line_eV": 1.95, "relaxation_energy_eV": 1.3, "mean_phonon_energy_meV": 72, "huang_rhys_factor": 18.0, "classical_barrier_to_nonradiative_capture_eV": 0.08, "emission_peak_if_radiative_eV": null, "emission_width_at_300_K_eV": null}}, "ground_state": {"method": "r²SCAN+rVV10", "program": "our DFT code", "energy_above_hull_meV_per_atom": 24, "magnetic_order": "none"}, "notes_on_the_results": {"notes": ["VASP then relaxed the perfect cell and five of the defect's structures in HSE06, on the same lattice but without dispersion forces. The perfect cell's atoms moved by up to 0.06 Å, which gained 0.97 eV, and the defect's structures were given the same moves beforehand. The valence-band top is the perfect cell's highest level, moved by r²SCAN's step from its k-point to the true top. The gap of 3.54 eV is HSE06's by our DFT code on r²SCAN's structure, plus the 0.27 eV by which relaxing widened it at the cell's k-point.", "With r²SCAN+rVV10, VASP also relaxed the states that are stable or nearly so in a larger supercell, of 256 atoms whose images lie 15.6 Å apart, and corrected them likewise. That changed their energies by −0.05 eV at +2, −0.04 eV at +1, −0.02 eV at 0 and −0.01 eV at −1. HSE06 wasn't run in that cell, and its energies at those charges are given the same changes.", "As the Fermi level rises through the gap, the defect's charge goes from +2 to +1, then 0, then −1. (+2/+1) lies 1.35 eV above the valence-band top and 2.20 eV below the conduction-band bottom. (+1/0) lies 1.47 eV above the valence-band top and 2.07 eV below the conduction-band bottom. (0/−1) lies 1.60 eV above the valence-band top and 1.95 eV below the conduction-band bottom.", "Counting from the valence-band top, the study from r²SCAN+rVV10's energies, in HSE06's gap of 3.27 eV on r²SCAN's structure, has (+2/0) at 1.16 eV; (0/−1) at 1.40 eV.", "At a charge of −1, it has 4 O at 1.73 to 2.01 Å, where Mo had 4 O at 1.65 to 1.93 Å. At a charge of 0, with one unpaired electron and 69% of the atoms' spin on one O, it has 5 O at 1.79 to 2.15 Å, where Mo had 5 O at 1.65 to 2.21 Å. At a charge of +1, it has 6 O at 1.89 to 2.03 Å, where Mo had 4 O at 1.65 to 1.93 Å, and lies 0.5 Å off the site, and one O atom has moved 1.1 Å off its site. At a charge of +2, with one unpaired electron and 92% of the atoms' spin on two O, it has 6 O at 1.82 to 2.17 Å, where Mo had 4 O at 1.65 to 1.93 Å, and lies 0.6 Å off the site, and one O atom has moved 1.2 Å off its site.", "At a charge of +3 the run of a structure that isn't among the stable ones in r²SCAN didn't finish soundly, and is left out.", "The defect's own relaxation in HSE06 gained 0.06 eV at +2, 0.04 eV at +1, 0.04 eV at 0 and 0.01 eV at −1.", "At a charge of 0 the defect can capture an electron from the conduction-band bottom, which frees 1.95 eV. The atoms then move, by 2.9 amu^½ Å in mass-weighted distance, and give 1.30 eV to phonons, so the emission peaks at 0.65 eV. Of that relaxation, 0.22 eV is the correction for the cell's size, mostly for the ions' polarisation beyond it. The motion and its forces are only those within the cell. By the forces that set off that motion, the phonons' mean energy is 72 meV, and so the Huang–Rhys factor is 18. That makes the band 0.72 eV wide at half its height in the cold, and 0.77 eV at 300 K. The two states' parabolas cross 0.08 eV up, which is the classical barrier to capture without light. Any error in HSE06's gap passes into these energies. Stiff modes rule the phonons' mean energy, so the Huang–Rhys factor is a lower bound. By these energies so much of what the capture frees goes to phonons that it would hardly give light, so its peak and width are only for information. In our one test, HSE06 put the emission of C in GaN 0.6 eV too low.", "The charges +1 and 0 are stable by 0.07 eV at most, which is within this method's error, so they may not all be stable. In such a compound of Mo, HSE06's gap may be too wide as well as too narrow, and the levels' depths err with it.", "The remaining notes are on the crystal's structure and ground state.", "The crystal lies 24 meV per atom above another structure of this formula, in space group P2_1/c."]}, "run_times": {"this_property": ["Our DFT code, r²SCAN single point, 2 runs (16 atoms): 12 s (50 k-points) and 14 s (196 k-points) on 4 vCPUs (Intel Xeon).", "Our DFT code, r²SCAN single point with band energies, 3 runs (16 atoms): from 7 s (50 k-points, bands at 8 k-points) to 12 s (120 k-points, bands at 4 k-points) on 4 vCPUs, summing to 29 s.", "Our DFT code, HSE06 single point with band energies (16 atoms, 50 k-points, bands at 5 k-points): 41 s on 16 vCPUs (AMD EPYC).", "Our DFT code, r²SCAN DFPT Γ-point phonons, permittivity and Born charges with their ground state (16 atoms, 50 k-points, further k-points of its own for the field's response): 2.6 min on 4 vCPUs (Intel Xeon Platinum 8488C).", "pydefect, finite-size charge corrections, 32 runs: 2 to 5 s each on 4 vCPUs, summing to 1.8 min.", "Its runs, timed or not, include those on the perfect crystal, and the semilocal search for the defect's structures."]}}